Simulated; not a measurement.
{"formula": "Cr2FeNi9", "space_group": "P4/mmm", "property": "relaxed structure and formation energy", "method": {"name": "r²SCAN", "program": "dft", "known_error": "On magnetic metals in our tests, it missed measured formation enthalpies by 0.08 eV per atom and volumes by 2% on average. Its competing phases and elements may have used any of our builds. Put on one zero, their energies agreed within 0.13 meV per atom in nine of ten, but about one magnetic run in fifty ended in another state."}, "notes": ["A learned potential took the relaxation's first steps, and DFT finished it. No distortion of lower symmetry was looked for, except any that an order of spins or orbitals brings, so the crystal may be unstable against one.", "The hull is built from a list of measured and predicted phases of these elements, in the same method. Most of those were relaxed by a learned potential and then loosely by DFT, which in a few left the potential's cell as it was.", "In our tests the cohesive energies of 22 transition metals missed by 0.4 eV per atom on average, and a compound carries its elements' errors in proportion.", "The states at the Fermi level are averaged over about 0.1 eV.", "A label such as Ni1 counts that element's sites, in the structure's order.", "The formation energy is relative to antiferromagnetic bcc Cr, ferromagnetic bcc Fe and ferromagnetic fcc Ni.", "Our list of phases has no other structure of this formula, so none was compared.", "r²SCAN puts the magnetic metals Cr, Fe and Co too low in energy beside many of their compounds, so one that has been made can seem unstable, most of all where that element is among its competing phases. In our tests, the formation energies of CoSb, Co₂P, Zr₂Co, HfCo₂, FeGe, FeSi and Cr₃Si lay about 0.1 to 0.2 eV per atom above measured ones, but those of Pt's alloys with Cr or Fe (CrPt₃, FePt, FePt₃ and Fe₃Pt) lay about as far below.", "r²SCAN can give a metal moments that are too large, or that the real one lacks, and can choose the wrong order."], "values": {"formation_energy_eV_per_atom": -0.025, "energy_above_hull_meV_per_atom": 21, "cohesive_energy_eV_per_atom": 4.48, "band_gap_eV": 0.0, "states_at_fermi_level_per_eV_per_atom": 0.96, "unenhanced_sommerfeld_coefficient_mJ_per_K2_per_mol_of_atoms": 2.26, "density_g_per_cm3": 8.67, "volume_Å3_per_atom": 10.99, "magnetic_order": "ferromagnetic", "kind_of_order_is_decided_in_this_method": true, "net_moment_μB_per_formula_unit": 13.21, "dimensions_of_bonding": 3, "is_polar": false, "nearest_neighbours_Å": {"Fe–Ni": 2.47, "Ni–Ni": 2.47, "Cr–Ni": 2.49}, "neighbours": {"Cr": "12 Ni (8 at 2.49 and 4 at 2.53 Å) [cuboctahedron]", "Fe": "12 Ni (8 at 2.47 and 4 at 2.49 Å) [cuboctahedron]", "Ni1": "8 Ni at 2.47 Å and 4 Fe at 2.49 Å [cuboctahedron]", "Ni2": "4 Cr at 2.49 Å and 8 Ni (4 at 2.49 and 4 at 2.51 Å) [cuboctahedron]", "Ni3": "4 Cr at 2.49 Å and 8 Ni at 2.51 Å [cuboctahedron]", "Ni4": "2 Fe at 2.47 Å, 8 Ni (2 at 2.47, 4 at 2.49 and 2 at 2.51 Å) and 2 Cr at 2.53 Å [cuboctahedron]"}, "shortest_distances_of_other_pairs_Å": {"Cr–Cr": 3.51, "Fe–Fe": 3.53, "Cr–Fe": 3.54}, "lowest_mixture_of_other_formulas": [{"formula": "FeNi8", "space_group": "I4/mmm", "share_of_atoms": 0.75, "formation_energy_eV_per_atom": -0.06, "structure_is_from": "Alexandria"}, {"formula": "Cr", "share_of_atoms": 0.167}, {"formula": "Ni", "share_of_atoms": 0.083}], "energy_above_that_mixture_meV_per_atom": 21}, "structure": {"cell": {"a": 3.528, "c": 10.594}, "sites": [["Cr", "2g", 0, 0, 0.3341], ["Fe", "1a", 0, 0, 0], ["Ni", "1c", 0.5, 0.5, 0], ["Ni", "2e", 0, 0.5, 0.5], ["Ni", "2h", 0.5, 0.5, 0.3318], ["Ni", "4i", 0, 0.5, 0.1635]], "relaxed_in": "r²SCAN", "before_relaxation": {"source": "a calculated one from the Alexandria database", "space_group": "P4/mmm", "cell": {"a": 3.547, "c": 10.645}, "sites": [["Cr", "2g", 0, 0, 0.3328], ["Fe", "1a", 0, 0, 0], ["Ni", "1c", 0.5, 0.5, 0], ["Ni", "2e", 0, 0.5, 0.5], ["Ni", "2h", 0.5, 0.5, 0.3335], ["Ni", "4i", 0, 0.5, 0.1659]]}}, "run_times": {"relaxation_and_ground_state": ["The learned potential PET-OMat, first guess at the structure, which DFT may not use (12 atoms): 7 s on 4 vCPUs (AMD EPYC).", "r²SCAN single point, 6 runs (12 atoms): from 11 s (256 k-points, light settings) to 27 s (256 k-points, spin-polarised, light settings) on 4 vCPUs, summing to 1.9 min.", "r²SCAN single point, 13 runs (spin-polarised): from 13 s (24 atoms, 128 k-points, light settings) to 1.8 min (48 atoms, 98 k-points, light settings) on 16 vCPUs, summing to 5.7 min.", "r²SCAN relaxation, 2 runs (12 atoms, 288 k-points, spin-polarised, 5 steps): 14 to 17 s each on 16 vCPUs (AMD EPYC).", "r²SCAN single point with band energies (12 atoms, 726 k-points, bands at 164 k-points, spin-polarised): 27 s on 16 vCPUs (AMD EPYC).", "Together these used 1.9 vCPU-hours."]}}